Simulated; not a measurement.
{"formula": "BaY2S4", "space_group": "Pnma", "property": "pair of antisites", "of": {"defect": "Ba and Y on each other's sites", "charge": 0}, "method": {"name": "r²SCAN+rVV10 supercell, relaxed in a fixed cell", "program": "dft", "known_error": "It wasn't checked against measurement; in our tests larger cells changed it by up to 0.52 eV, and may change it by more where the two atoms aren't neighbours or leave their sites."}, "notes": ["Two nearby atoms of unlike elements, from among Ba and Y, were exchanged in a supercell of 84 atoms that repeats every 12.1 Å, and all atoms were relaxed in the fixed cell.", "Only the neutral defect was calculated, though in a crystal with a gap a charged one may cost less.", "An element's sites are numbered in the order in which the structure lists them.", "The remaining notes are on the crystal's structure and ground state.", "The gap in r²SCAN+rVV10 is typically 20 to 30% too narrow, by our tests."], "values": {"energy_to_exchange_two_nearby_atoms_eV": 2.2}, "structure": {"cell": {"a": 12.217, "b": 4.031, "c": 14.492}, "sites": [["Ba", "4c", 0.2424, 0.25, 0.1618], ["Y", "4c", 0.0678, 0.25, 0.3916], ["Y", "4c", 0.0788, 0.25, 0.8984], ["S", "4c", 0.0818, 0.25, 0.5774], ["S", "4c", 0.2925, 0.25, 0.8358], ["S", "4c", 0.3748, 0.25, 0.5234], ["S", "4c", 0.478, 0.25, 0.283]], "relaxed_in": "r²SCAN+rVV10", "starting_structure": "a calculated one from the Materials Project"}, "ground_state": {"method": "r²SCAN+rVV10", "program": "dft", "energy_above_hull_meV_per_atom": 0, "magnetic_order": "none"}, "notes_on_the_results": {"notes": ["The cheapest pair is Ba–Y1 (3.96 Å), whose exchange takes 2.20 eV.", "The mean distance to the atoms that were nearest to each site goes from 3.24 to 3.08 Å with Y on Ba's site (8 S, which end at 2.86 to 3.68 Å) and from 2.75 to 3.02 Å with Ba on Y1's site (6 S, which end at 2.92 to 3.14 Å). Those atoms are each site's nearest before the swap, and needn't be so afterwards. The distances that shorten by 0.4 Å or more, to under 3.6 Å, are 1 S–Y from 3.33 to 2.86 Å and 1 Ba–S from 4.21 to 3.59 Å.", "The crystal's gap in r²SCAN+rVV10 is 2.09 eV, and the swap leaves no level deep in it, and no free electrons or holes.", "A learned potential (PET-OMat) gave DFT its first guesses, and found no other low minimum by pushing the atoms around this pair, leaving aside any in which it goes back. Also relaxed: Ba–Y1 (4.05 Å), 0.02 eV higher; Ba–Y2 (4.50 Å), 0.27 eV higher; Ba–Y2 (4.54 Å), 0.33 eV higher; Ba–Y2 (4.31 Å), 0.37 eV higher."]}, "run_times": {"this_property": ["The learned potential PET-OMat, relaxations of a supercell with an antisite pair (84 atoms, 5 defect positions): 84 s on 16 vCPUs (AMD EPYC).", "r²SCAN+rVV10 relaxation in a fixed cell, 4 runs (84 atoms, 4 k-points): from 26 s (4 steps) to 44 s (5 steps) on 16 vCPUs (AMD EPYC), summing to 2.2 min.", "r²SCAN+rVV10 relaxation in a fixed cell, 2 runs (84 atoms, 4 k-points): 5 s (4 steps) and 6 s (5 steps) on one H100 GPU.", "r²SCAN+rVV10 single point, 7 runs (84 atoms, 4 k-points, spin-polarised): 29 to 50 s each on 16 vCPUs, summing to 4.6 min.", "r²SCAN+rVV10 single point, 3 runs (84 atoms): from 4 s (8 k-points) to 5 s (4 k-points, spin-polarised) on one H100 GPU, summing to 14 s.", "r²SCAN+rVV10 single point, 4 runs: from 14 s (28 atoms, 24 k-points) to 6.1 min (84 atoms, 8 k-points) on 4 vCPUs, summing to 8.7 min.", "Together these used 2.8 vCPU-hours and 25 s of an H100.", "Its runs, timed or not, include those on the perfect crystal."]}}